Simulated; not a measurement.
{"formula": "LaNiSb", "space_group": "P6_3/mmc", "property": "surface energy and work function", "of": {"face": "(1 0 -1 2)", "termination": "NiSb, with 2 La at 0.47 Å beneath it as cut"}, "method": {"name": "r²SCAN on a slab", "program": "dft", "known_error": "In our r²SCAN tests, work functions were 0.2 eV too low on average and up to 0.7 (37 faces of 16 crystals), and five elements' mean surface energies within 21% of measurement; compounds' are untested."}, "notes": ["The slab has no spin, so any moment that Ni would take up at the face is left out.", "The surface stress is rough: in our test on one face of a metal, it went from 0.8 to 1.9 N/m with the mesh and the thickness.", "The cut breaks 11.9 La–Ni (3.32 Å), 11.9 La–Sb (3.32 Å) and 4.0 Ni–Sb (2.54 Å) bonds per nm², for the two new faces together.", "The slab is bare and stoichiometric. A learned potential (PET-OMat) chose its cut and starting positions, from which r²SCAN relaxed it. A reconstruction may have been missed, and no other thickness was tried.", "The values leave out spin–orbit coupling."], "caution": "Some of these results are doubtful; see the notes after them.", "structure": {"cell": {"a": 4.396, "c": 8.54}, "sites": [["La", "2a", 0, 0, 0], ["Ni", "2c", "1/3", "2/3", 0.25], ["Sb", "2d", "1/3", "2/3", 0.75]], "relaxed_in": "r²SCAN", "starting_structure": "a calculated one from the Materials Project", "slab": {"atoms": 30, "thickness_A": 14.2, "surface_cell": {"a": 4.4, "b": 11.44, "gamma": 90.0}}}, "values": {"surface_energy_J_per_m2": 0.88, "work_function_eV": 3.09, "tensile_surface_stress_averaged_over_directions_N_per_m": 1.4, "outer_atoms_move_out_from_slab_middle_A": {"Ni": -1.16, "Sb": -0.04}}, "ground_state": {"method": "r²SCAN", "program": "dft", "energy_above_hull_meV_per_atom": 55, "magnetic_order": "none"}, "notes_on_the_results": {"notes": ["Relaxing forms new Ni–Sb bonds of 2.66 Å in place of severed ones.", "It moves Ni atoms by up to 1.4 Å, so the values are of a face that has rearranged, and may no longer end as it was cut."]}, "run_times": {"this_property": ["The learned potential PET-OMat, first guess at the structure, which DFT may not use (6 atoms): 8 s on 4 vCPUs (AMD EPYC).", "The learned potential PET-OMat, screening and relaxations of candidate slabs, 3 runs (at most 112 atoms): from 27 s (1 face) to 6.7 min (13 faces) on 16 vCPUs, summing to 8.4 min.", "r²SCAN relaxation in a fixed cell, 5 runs (cell with vacuum): from 13 s (12 atoms, 81 k-points, 4 steps) to 95 s (30 atoms, 36 k-points, 5 steps) on 16 vCPUs (AMD EPYC), summing to 4.4 min.", "r²SCAN single point, 5 runs: from 36 s to 59 s (both of those: 24 atoms, 91 k-points, cell with vacuum) on 16 vCPUs (AMD EPYC), summing to 3.8 min.", "r²SCAN single point, 4 runs: from 14 s (6 atoms, 1,352 k-points) to 87 s (6 atoms, 1,495 k-points) on 4 vCPUs (AMD EPYC), summing to 3.4 min.", "Together these used 4.7 vCPU-hours.", "These runs were for 5 cuts of its faces together."]}}